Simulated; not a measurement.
{"formula": "C10H16O10Zn", "space_group": "P-1", "property": "effective masses", "method": {"name": "r²SCAN+rVV10 without spin–orbit coupling or phonons, as the bare bands' conductivity masses, averaged over each edge's carriers at 300 K", "program": "The DFT code and BoltzTraP2 26.3.1", "known_error": "We have no test on bands as narrow as its holes', whose masses depend strongly on the functional, and whose real carriers often hop as small polarons, while in our tests the electrons' masses of 12 semiconductors were 8% off HSE06's."}, "notes": ["A carrier's mass is the harmonic mean over directions.", "The distance to the next band is the least at one k-point, among the states within 0.1 eV of the edge.", "Values are capped at 50 mₑ. A heavier mass is only rough, and the interpolation's noise can make it far too light.", "Coordinates of k are in the reciprocal axes of the conventional cell.", "The remaining notes are on the crystal's structure and ground state.", "The gap in r²SCAN+rVV10 is typically 20 to 30% too narrow, by our tests."], "values": {"electron_mass_mₑ": 2.4, "electron_masses_by_direction_mₑ": {"along b": 1.0, "at 4° from a": 3.6, "normal to the ab plane": "over 50"}, "electron_density_of_states_mass_mₑ": 3.7, "effective_density_of_conduction_states_at_300_K_per_cm3": 1.8e+20, "conduction_bottom_at": "zone-boundary point k = (0, 0, 0.5)", "distance_to_the_next_conduction_band_eV": 1.06, "hole_mass_mₑ": 6.6, "hole_masses_by_direction_mₑ": {"at 5° from a": 2.9, "along b": 9.5, "normal to the ab plane": "over 50"}, "hole_density_of_states_mass_mₑ": 6.4, "effective_density_of_valence_states_at_300_K_per_cm3": 4e+20, "valence_top_at": "zone-boundary point k = (0.5, 0, −0.5)", "distance_to_the_next_valence_band_eV": 1.17}, "structure": {"cell": {"a": 4.831, "b": 5.537, "c": 11.753, "alpha": 93.95, "beta": 94.43, "gamma": 94.96}, "sites": [["Zn", "1a", 0, 0, 0], ["H", "2i", 0.0392, 0.7013, 0.6462], ["H", "2i", 0.1596, 0.6877, 0.8426], ["H", "2i", 0.2181, 0.362, 0.9251], ["H", "2i", 0.278, 0.727, 0.3897], ["H", "2i", 0.3322, 0.3678, 0.5101], ["H", "2i", 0.3812, 0.9192, 0.8428], ["H", "2i", 0.4484, 0.2875, 0.0196], ["H", "2i", 0.4934, 0.5658, 0.3001], ["C", "2i", 0.0217, 0.8325, 0.5821], ["C", "2i", 0.1891, 0.2057, 0.5063], ["C", "2i", 0.1831, 0.7494, 0.2105], ["C", "2i", 0.2121, 0.038, 0.5891], ["C", "2i", 0.391, 0.7343, 0.3127], ["O", "2i", 0.0366, 0.3913, 0.7951], ["O", "2i", 0.2634, 0.8229, 0.8903], ["O", "2i", 0.2469, 0.9006, 0.1393], ["O", "2i", 0.2531, 0.3177, 1.0047], ["O", "2i", 0.411, 0.0599, 0.6789]], "relaxed_in": "r²SCAN+rVV10", "starting_structure": "a measured one from the Crystallography Open Database"}, "ground_state": {"method": "r²SCAN+rVV10", "program": "dft", "energy_above_hull_meV_per_atom": 148, "magnetic_order": "none"}, "notes_on_the_results": {"notes": ["Electrons, whose edge lies at the zone-boundary point k = (0, 0, 0.5): 1.04 mₑ along b, 3.65 at 4° from a and 880 normal to the ab plane, with a harmonic mean of 2.42. Their density-of-states mass, with all bands and valleys, is 3.74 mₑ. At the edge's own wavevector, the next band lies 1.18 eV higher. Among the states within 0.1 eV of the edge, that vertical distance falls to about 1.06 eV.", "Holes, whose edge lies at the zone-boundary point k = (0.5, 0, −0.5): 2.88 mₑ at 5° from a, 9.48 along b and 17000 normal to the ab plane, with a harmonic mean of 6.63. Their density-of-states mass, with all bands and valleys, is 6.38 mₑ. At the edge's own wavevector, the next band lies 1.29 eV lower. Among the states within 0.1 eV of the edge, that vertical distance falls to about 1.17 eV.", "The remaining notes are on the crystal's structure and ground state.", "Its volume ends 7% smaller than in the measured structure from which it began. The calculation leaves out thermal and zero-point expansion."]}, "run_times": {"this_property": ["r²SCAN+rVV10 single point with band energies, 6 runs (37 atoms, 32 k-points): from 6 s (bands at 2 k-points) to 28 s (bands at 308 k-points) on 16 vCPUs, summing to 1.9 min.", "BoltzTraP2, band interpolation and Boltzmann transport (37 atoms, 2 bands, 471 irreducible k-points): 5 s on 4 vCPUs (Intel Xeon).", "Together these used 30 vCPU-minutes."]}}